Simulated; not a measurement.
{"formula": "AgAlSiSe4", "space_group": "I-4", "property": "point defect", "of": {"defect": "B on Si's site"}, "method": {"name": "r²SCAN+rVV10 supercell at one k-point, searched from several starting structures in PBEsol, corrected for its size, and set against HSE06's band edges", "program": "VASP 6.6.1, with our DFT code for the band edges and the permittivity, and pydefect 0.10.1 for the correction", "known_error": "Twenty-four acceptors' levels were 0.26 eV from measured ones on average, and mostly too deep; formation energies were 0.5 eV off for Schottky and Frenkel pairs, nearly all in halides, and a like calculation of neutral oxygen vacancies was 0.8 eV off."}, "notes": ["Charges from +3 to −1 were calculated, in a supercell of 56 atoms whose images lie 11.5 Å apart. There, at one mean-value k-point, away from Γ, VASP relaxed 16 defect structures with PBEsol, and then, with r²SCAN+rVV10, the best at each charge that the defect held. A relaxation stops, often at its first step in the second functional, once it is predicted to gain under 4 meV more in the first or 8 meV in the second, and that gain is counted. One that runs out of steps may have up to 50 meV left. The size correction (after Kumagai and Oba) uses a static permittivity of 8.5 to 8.7 by axis.", "The remaining notes are on the crystal's structure and ground state.", "r²SCAN+rVV10 puts Cu's and Ag's filled d levels too high, so such a compound's gap is typically 0.6 to 1.1 eV too narrow, and can close."], "caution": "Some of these results are doubtful; see the notes after them.", "values": {"host_band_gap_eV": 2.94, "stable_charges": [0, -1], "transition_levels": [{"charges": "0/-1", "above_valence_band_eV": 0.21, "below_conduction_band_eV": 2.72, "kind": "probably a shallow acceptor"}], "formation_energy_with_fermi_level_at_valence_band_top_eV": {"0": 1.3, "-1": 1.51}, "formation_energy_with_fermi_level_in_mid_gap_eV": 0.04, "growth_for_these_energies": {"favours_the_defect": "most", "chemical_potentials_from_elements_at_0_K_eV": {"B": -0.44, "Si": -1.46}, "in_equilibrium_with": ["solid AgAlSe₂ from the Materials Project", "solid BSe₂ from the Materials Project"]}, "unpaired_electrons": {"0": 1, "-1": 0}}, "structure": {"cell": {"a": 5.766, "c": 10.184}, "sites": [["Ag", "2a", 0, 0, 0], ["Al", "2c", 0, 0.5, 0.25], ["Si", "2b", 0, 0, 0.5], ["Se", "8g", 0.2166, 0.2304, 0.6354]], "relaxed_in": "r²SCAN+rVV10", "starting_structure": "a guess, made by putting other elements into a structure that a learned potential had relaxed, and scaling its cell"}, "ground_state": {"method": "r²SCAN+rVV10", "program": "our DFT code", "energy_above_hull_meV_per_atom": 0, "magnetic_order": "none"}, "notes_on_the_results": {"notes": ["Aligned by the mean electrostatic potential, HSE06's valence-band top lies 0.40 eV below r²SCAN+rVV10's, and its conduction-band bottom 0.19 eV above r²SCAN+rVV10's, whose gap is 2.35 eV with the supercell's settings. Unless it is said below, a deep level stays put while those edges move, so its depth changes by that edge's shift.", "At a charge of 0 the hole has a wide orbital made of the band's own states, so that hole's energy is counted from the valence-band top, and moves with it from r²SCAN to HSE06.", "At a charge of −1, it has 4 Se at 2.08 Å, where Si had 4 Se at 2.29 Å. At a charge of 0, with one unpaired electron and 49% of the atoms' spin on five Se and three Ag, it has 4 Se at 2.06 Å, where Si had 4 Se at 2.29 Å.", "The following capture's numbers are only for information, and aren't settled, since a carrier has a wide orbital, which so small a cell confines. At a charge of 0 the defect can capture an electron from the conduction-band bottom, which frees 2.72 eV. The atoms then move, by 1.0 amu^½ Å in mass-weighted distance, and give 0.10 eV to phonons, so the emission peaks at 2.63 eV. Of that relaxation, 0.06 eV is the correction for the cell's size, mostly for the ions' polarisation beyond it. The motion and its forces are only those within the cell. They relax too little within the cell for the phonons' energy to be told from noise, but by a classical estimate the band is 0.17 eV wide at half its height at 300 K. As it came, that energy is 32 meV, for a Huang–Rhys factor of 3.0, which is only for information. The two states' parabolas cross 18.0 eV up, which is the classical barrier to capture without light. Any error in HSE06's gap passes into these energies.", "These further numbers aren't settled. At a charge of 0 the search for a trapped hole found one that is bound by 0.57 eV, but only 19% of it lies on its leading atom. The distortion that traps the hole costs 0.21 eV, so that its light would peak at 2.16 eV.", "These numbers aren't settled, and are only for information. With the Fermi level at the valence-band top, the formation energy came out at 1.43 eV at a charge of +1.", "With the Fermi level at the valence-band top, the formation energy is 2.67 eV at a charge of +3 and 1.92 eV at +2. By these runs those charges are never stable, and in a larger cell the defect may not keep them.", "With the Fermi level less than 1.43 eV below the conduction-band bottom its energy is below zero, so it would form until it had pushed the Fermi level back.", "The level (0/−1) is probably shallow, since nearly all of its depth is the correction for the cell's size. Only the nearest neighbours are listed, so longer bonds may be left out. HSE06 often makes so wide a gap too narrow, by a few tenths of an eV or, in the widest, by over 2 eV, so levels may lie further from one edge or both than is given, and one just inside the true gap may be missed. The edges' error also passes into the formation energies of charged states, and of those with a shallow or localised carrier."]}, "run_times": {"this_property": ["Our DFT code, r²SCAN single point, 2 runs (7 atoms): 13 s (245 k-points) and 14 s (4×4×4 k-mesh) on 4 vCPUs (AMD EPYC).", "Our DFT code, r²SCAN single point with band energies, 2 runs (7 atoms, 4×4×4 k-mesh): 12 s (bands at 19 k-points) and 20 s (bands at 63 k-points) on 4 vCPUs (AMD EPYC).", "Our DFT code, HSE06 single point with band energies (7 atoms, 4×4×4 k-mesh, bands at 4 k-points): 25 s on 16 vCPUs (AMD EPYC).", "Our DFT code, r²SCAN single point with band energies (7 atoms, 5×5×5 k-mesh, bands at 4 k-points): 6 s on 4 vCPUs (AMD EPYC).", "Our DFT code, r²SCAN DFPT Γ-point phonons, permittivity and Born charges with their ground state (7 atoms, 5×5×5 k-mesh, further k-points of its own for the field's response): 29 s on 16 vCPUs (Intel Xeon).", "pydefect, finite-size charge corrections, 26 runs: 1 to 3 s each on 4 vCPUs (Intel Xeon), summing to 52 s.", "Its runs, timed or not, include those on the perfect crystal, and any on an element, but not those behind its hull of competing phases."]}}